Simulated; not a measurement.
{"material": "amorphous SiO₂/largely crystalline HfO₂ with an oxide layer of 75% B and 25% Ba", "family": "dipole layers between amorphous silica and largely crystalline hafnia", "design": {"dopant": "B", "codopant": "Ba", "share": 25}, "added_cations_1e14_per_cm2": {"B": 5.44, "Ba": 1.81}, "method": "Learned potentials made this structure. NEP89 quenched the two films, and PET-MAD relaxed them, and then, with every mass set to 25 u, melted the middle of the stack at 5000 K, held it at 3200 K for 4.5 ps, cooled it to 1400 K in 9 ps and then to 100 K, and relaxed it. r²SCAN at 500 eV (PAW, Γ point, dipole correction) then relaxed it for up to 12 steps, towards 0.12 eV/Å. Atoms tagged 0 stayed where the potentials put them, and those tagged 2 moved as one body. The undoped stacks' and crystalline oxides' values were calculated beforehand in the DFT code, with the same PAW files. A threshold shift is the vacuum step of a blank, which is the same stack with a layer of HfO₂, less this stack's.", "check_against_measurements": "This method missed its check: for six elements, differences between mean shifts were 0.32 V off, where 0.25 was allowed and predicting no change gives 0.44. That supports a large change's direction, and not its size. The other quantities are unchecked. No measured shift was compared for B. No measured shift was compared for Ba.", "limits": "There is no silicon channel, gate metal or fixed charge, and the layer was put at the interface by hand. The potentials have no explicit long-range electrostatics. PET-MAD's energies favour large dipoles more than r²SCAN's do, so it probably exaggerates differences between layers. The slab's free faces can set its gap. The melt's height is fixed by an assumed volume for each oxide, which the added thickness mostly repeats.", "note": "This is one small glass. Its step scatters from glass to glass by 0.6 to 1.2 V, depending on the layer, so only the mean of many is a prediction. A state's shares are as the DFT code divides it among the atoms, and another division would give other shares.", "zero_of_the_shifts": "The blank only adds HfO₂ to HfO₂, which should shift nothing, yet its vacuum step lies 0.26 ± 0.05 V from that of the stack with no layer, for an unknown cause. So the zero of these shifts is unsure by about that much, and those from the blank were mostly more negative than the measured ones.", "threshold_shift_of_all_cells_V": {"mean": -0.662, "standard_error": 0.083, "cells": 128, "mean_from_the_stack_with_no_layer": -0.397}, "r2SCAN": {"vacuum_step_hafnia_less_silica_eV": -0.413, "slab_gap_eV": 4.375, "highest_filled_state_shares": {"O": 0.95, "Si": 0.0, "Hf": 0.05, "Ba": 0.0, "B": 0.0}, "lowest_empty_state_shares": {"O": 0.64, "Si": 0.23, "Hf": 0.12, "Ba": 0.0, "B": 0.0}, "threshold_shift_V": -1.59, "largest_force_left_eV_per_angstrom": 0.12, "dopants": {"B": {"effective_coordination_number": 3.26, "oxygen_bond_angstrom": 1.406, "share_of_its_oxygens_on_Si": 0.18, "share_of_its_oxygens_on_Hf": 0.82}, "Ba": {"effective_coordination_number": 6.28, "oxygen_bond_angstrom": 2.722, "share_of_its_oxygens_on_Si": 0.23, "share_of_its_oxygens_on_Hf": 0.92}}, "Si_O_Si_bridges": 44, "oxygens_on_one_Si": 8, "O_O_bonds": 0}, "structure_from_the_learned_potentials": {"cell_angstrom": [10.5, 10.5, 30.0], "elements": "O O Si O Si Si Si O O O O Si O O O O O O O Si O Si O Si O Si Si O O Si O Si O O O O O Si O O Si O Si Si O O Si O O O O Si Si O O O Si O Si O O O O O O O O Si O Si Si O Hf O O Hf O Hf O O Hf O Hf O O O O O Hf Hf O O Hf O O O O Hf O O Hf O O O O O O O Hf Hf O O O O Hf O Hf O Hf Hf O O Hf Hf Hf O O Hf O O Hf O Hf O O O O Hf O Hf O O O O Ba O O O O B Ba O O B B B O O O B O O B", "tags": "0111000110110110100101010110110110111100010001011111101100011000100111012211111112222121122112112121121111221221212222211222112122222111221121211111111111111111111", "positions_angstrom": [[1.367, 3.552, 9.414], [1.171, 4.82, 11.603], [6.786, 5.016, 9.914], [2.604, 3.289, 18.622], [2.68, 0.043, 7.619], [1.785, 3.06, 7.918], [7.221, 2.867, 6.303], [4.756, 1.791, 12.815], [8.757, 9.088, 11.335], [1.906, 1.447, 7.851], [6.083, 10.078, 11.557], [3.92, 8.332, 12.724], [5.672, 4.278, 9.006], [1.258, 7.708, 15.787], [4.913, 7.095, 12.998], [3.459, 10.0, 8.965], [1.574, 1.179, 13.903], [0.466, 3.497, 6.993], [2.461, 7.602, 8.945], [0.45, 0.969, 12.787], [6.526, 1.433, 5.902], [1.872, 6.896, 14.523], [8.234, 2.994, 7.655], [7.576, 10.128, 10.889], [9.153, 5.465, 6.925], [5.512, 5.755, 12.357], [8.131, 1.454, 12.977], [6.089, 9.77, 7.136], [8.093, 1.101, 11.382], [5.5, 0.346, 12.882], [8.081, 5.749, 9.244], [10.381, 8.913, 11.176], [0.388, 2.193, 11.673], [5.876, 3.805, 6.516], [1.037, 0.513, 16.726], [0.206, 7.352, 11.49], [5.985, 6.106, 10.831], [1.396, 3.321, 11.016], [10.291, 7.312, 8.238], [7.688, 7.738, 7.714], [4.943, 3.433, 7.827], [0.246, 0.678, 19.223], [8.811, 6.591, 8.046], [9.366, 3.856, 6.773], [3.839, 0.305, 6.472], [3.684, 8.465, 11.126], [5.399, 0.698, 6.868], [2.845, 2.762, 11.443], [9.245, 5.248, 12.301], [6.838, 5.328, 13.184], [2.568, 8.014, 13.558], [0.189, 5.921, 12.256], [7.917, 4.387, 12.45], [5.242, 8.067, 8.926], [7.401, 3.943, 10.976], [9.524, 0.955, 13.601], [3.756, 8.474, 9.497], [8.5, 3.417, 5.384], [6.584, 8.789, 8.303], [6.885, 0.684, 13.717], [0.617, 6.2, 13.784], [1.533, 9.385, 7.323], [3.312, 3.668, 7.616], [7.314, 9.8, 9.352], [3.088, 3.769, 16.342], [0.505, 9.265, 9.716], [5.182, 1.82, 8.058], [10.402, 10.432, 17.779], [8.067, 3.031, 13.327], [3.796, 3.113, 12.695], [1.046, 8.33, 8.502], [0.606, 9.994, 12.139], [8.484, 9.606, 23.082], [4.986, 0.541, 24.609], [5.664, 7.973, 16.613], [10.173, 7.136, 16.93], [8.473, 4.122, 21.071], [5.234, 6.511, 17.851], [3.923, 7.797, 18.752], [8.606, 9.33, 20.938], [10.163, 2.453, 20.532], [10.231, 5.474, 22.8], [1.479, 4.354, 23.086], [3.234, 0.218, 22.797], [3.232, 5.465, 22.791], [9.405, 5.184, 16.478], [10.234, 0.223, 22.789], [8.403, 1.641, 20.421], [1.363, 5.259, 19.281], [6.734, 6.941, 24.182], [1.482, 0.54, 24.61], [3.466, 5.362, 18.17], [1.914, 2.024, 15.642], [1.479, 2.982, 24.56], [5.952, 4.932, 16.823], [2.634, 10.271, 19.275], [4.978, 2.983, 24.564], [8.389, 5.251, 19.488], [3.231, 2.939, 22.604], [4.482, 9.708, 13.446], [6.66, 2.677, 20.488], [8.481, 5.793, 24.616], [3.793, 1.271, 15.956], [5.752, 2.677, 16.165], [8.564, 7.988, 16.34], [1.62, 7.042, 20.26], [10.232, 8.196, 22.603], [6.732, 8.195, 22.599], [6.922, 8.234, 20.481], [10.233, 6.944, 24.188], [4.983, 5.792, 24.605], [4.94, 4.031, 20.976], [10.234, 2.947, 22.602], [6.959, 9.226, 18.797], [3.234, 6.938, 24.179], [3.233, 8.191, 22.595], [10.234, 1.69, 24.184], [6.734, 0.222, 22.792], [6.734, 1.688, 24.187], [3.42, 2.721, 20.506], [1.666, 1.502, 20.766], [8.484, 0.54, 24.61], [1.483, 9.605, 23.081], [3.233, 1.688, 24.188], [10.172, 8.067, 20.425], [7.189, 3.722, 18.882], [8.482, 8.235, 24.556], [3.154, 8.589, 20.344], [4.982, 8.233, 24.553], [8.485, 2.982, 24.558], [4.982, 4.35, 23.085], [6.734, 5.47, 22.794], [8.483, 4.357, 23.088], [8.915, 0.184, 17.208], [4.846, 4.42, 14.825], [4.998, 1.626, 20.104], [1.485, 8.234, 24.554], [4.984, 9.604, 23.081], [5.033, 9.059, 20.973], [7.187, 9.32, 16.928], [1.485, 5.792, 24.611], [8.538, 6.857, 20.793], [6.728, 2.943, 22.607], [2.928, 5.784, 14.958], [8.274, 2.672, 16.731], [10.049, 6.475, 18.913], [1.221, 9.56, 20.928], [4.519, 4.485, 12.246], [6.63, 6.499, 19.255], [5.501, 4.038, 15.945], [3.299, 9.322, 16.715], [0.063, 8.839, 18.235], [1.582, 4.158, 20.938], [5.137, 1.429, 16.167], [0.128, 4.554, 16.565], [3.106, 4.146, 17.665], [5.94, 0.365, 16.421], [1.085, 5.324, 17.188], [2.871, 3.455, 14.044], [3.442, 4.468, 15.002], [0.374, 3.304, 16.063], [10.144, 3.917, 19.121], [1.514, 0.28, 20.011]]}, "structure_after_r2SCAN": {"cell_angstrom": [10.5, 10.5, 30.0], "elements": "O O Si O Si Si Si O O O O Si O O O O O O O Si O Si O Si O Si Si O O Si O Si O O O O O Si O O Si O Si Si O O Si O O O O Si Si O O O Si O Si O O O O O O O O Si O Si Si O Hf O O Hf O Hf O O Hf O Hf O O O O O Hf Hf O O Hf O O O O Hf O O Hf O O O O O O O Hf Hf O O O O Hf O Hf O Hf Hf O O Hf Hf Hf O O Hf O O Hf O Hf O O O O Hf O Hf O O O O Ba O O O O B Ba O O B B B O O O B O O B", "tags": "0111000110110110100101010110110110111100010001011111101100011000100111012211111112222121122112112121121111221221212222211222112122222111221121211111111111111111111", "positions_angstrom": [[1.367, 3.552, 9.414], [1.368, 4.872, 11.613], [6.798, 5.011, 9.909], [3.295, 3.285, 18.678], [2.68, 0.043, 7.619], [1.785, 3.06, 7.918], [7.221, 2.867, 6.303], [4.938, 1.756, 12.638], [8.835, 9.059, 11.324], [1.906, 1.447, 7.851], [6.194, 9.975, 11.583], [4.026, 8.326, 12.702], [5.672, 4.278, 9.006], [1.67, 7.621, 15.845], [5.08, 7.142, 12.987], [3.459, 10.0, 8.965], [1.702, 1.183, 13.945], [0.466, 3.497, 6.993], [2.461, 7.602, 8.945], [0.575, 1.0, 12.831], [6.526, 1.433, 5.902], [2.094, 6.803, 14.517], [8.234, 2.994, 7.655], [7.657, 10.091, 10.884], [9.153, 5.465, 6.925], [5.667, 5.792, 12.364], [8.22, 1.451, 12.958], [6.089, 9.77, 7.136], [8.172, 1.071, 11.367], [5.616, 0.305, 12.861], [8.081, 5.749, 9.244], [10.462, 8.921, 11.211], [0.543, 2.24, 11.726], [5.876, 3.805, 6.516], [1.591, 0.417, 16.789], [0.309, 7.368, 11.549], [6.032, 6.125, 10.806], [1.521, 3.363, 11.025], [10.291, 7.312, 8.238], [7.688, 7.738, 7.714], [4.943, 3.433, 7.827], [0.89, 0.594, 19.303], [8.811, 6.591, 8.046], [9.366, 3.856, 6.773], [3.839, 0.305, 6.472], [3.732, 8.471, 11.117], [5.399, 0.698, 6.868], [2.999, 2.824, 11.383], [9.437, 5.161, 12.25], [7.05, 5.426, 13.118], [2.687, 7.917, 13.489], [0.341, 5.924, 12.297], [8.052, 4.392, 12.398], [5.242, 8.067, 8.926], [7.461, 3.95, 10.95], [9.623, 0.997, 13.601], [3.756, 8.474, 9.497], [8.5, 3.417, 5.384], [6.584, 8.789, 8.303], [6.989, 0.659, 13.698], [0.749, 6.179, 13.839], [1.533, 9.385, 7.323], [3.312, 3.668, 7.616], [7.314, 9.8, 9.352], [3.505, 3.691, 16.335], [0.505, 9.265, 9.716], [5.182, 1.82, 8.058], [10.964, 10.375, 17.871], [8.131, 3.034, 13.273], [4.001, 3.088, 12.62], [1.046, 8.33, 8.502], [0.685, 10.032, 12.14], [9.176, 9.506, 23.158], [5.678, 0.441, 24.686], [6.247, 7.94, 16.658], [10.684, 7.076, 17.09], [9.13, 4.035, 21.135], [5.911, 6.432, 17.858], [4.629, 7.684, 18.843], [9.275, 9.232, 20.994], [10.829, 2.351, 20.61], [10.923, 5.374, 22.877], [2.171, 4.255, 23.162], [3.926, 0.118, 22.874], [3.924, 5.365, 22.868], [9.864, 5.066, 16.853], [10.926, 0.123, 22.866], [9.069, 1.558, 20.476], [2.038, 5.19, 19.366], [7.426, 6.841, 24.259], [2.174, 0.44, 24.687], [4.101, 5.337, 18.043], [2.333, 1.943, 15.66], [2.171, 2.882, 24.636], [6.575, 4.839, 16.729], [3.279, 10.15, 19.305], [5.67, 2.883, 24.64], [9.065, 5.161, 19.541], [3.923, 2.839, 22.68], [4.55, 9.713, 13.43], [7.332, 2.602, 20.567], [9.173, 5.694, 24.693], [4.251, 1.165, 15.889], [6.163, 2.645, 15.985], [9.092, 7.943, 16.496], [2.326, 6.97, 20.337], [10.924, 8.097, 22.68], [7.424, 8.095, 22.676], [7.589, 8.139, 20.542], [10.925, 6.844, 24.265], [5.675, 5.692, 24.682], [5.623, 3.965, 21.048], [10.926, 2.847, 22.679], [7.547, 9.194, 18.879], [3.926, 6.838, 24.255], [3.925, 8.091, 22.671], [10.926, 1.59, 24.26], [7.426, 0.122, 22.869], [7.426, 1.588, 24.264], [4.095, 2.666, 20.575], [2.367, 1.414, 20.801], [9.176, 0.44, 24.686], [2.175, 9.505, 23.158], [3.925, 1.588, 24.264], [10.837, 7.976, 20.543], [7.817, 3.658, 18.95], [9.174, 8.135, 24.632], [3.847, 8.498, 20.415], [5.674, 8.133, 24.63], [9.177, 2.882, 24.634], [5.674, 4.25, 23.161], [7.426, 5.37, 22.87], [9.175, 4.257, 23.164], [9.478, 0.164, 17.307], [5.177, 4.526, 14.86], [5.666, 1.566, 20.159], [2.177, 8.134, 24.631], [5.676, 9.504, 23.158], [5.718, 8.966, 21.056], [7.734, 9.323, 17.022], [2.177, 5.693, 24.688], [9.185, 6.759, 20.872], [7.42, 2.843, 22.683], [3.129, 5.647, 14.84], [8.659, 2.631, 16.77], [10.742, 6.413, 19.065], [1.898, 9.486, 21.0], [4.724, 4.482, 12.266], [7.336, 6.439, 19.238], [5.949, 4.03, 15.862], [3.848, 9.231, 16.836], [0.634, 8.779, 18.309], [2.305, 4.097, 21.01], [5.591, 1.381, 16.117], [0.611, 4.445, 16.794], [3.678, 4.106, 17.641], [6.437, 0.377, 16.501], [1.623, 5.236, 17.278], [3.24, 3.326, 14.065], [3.777, 4.404, 15.006], [0.814, 3.208, 16.222], [10.842, 3.838, 19.242], [2.184, 0.184, 20.07]]}, "run_times": ["melt and quench of 2 cells with the learned potential PET-MAD, 64 runs (163 atoms): 2,264 to 5,945 s each on 4 vCPUs (AMD EPYC, Intel Xeon).", "r²SCAN relaxation, 128 runs (163 atoms): 100 to 1,123 s each on 16 vCPUs (AMD EPYC, Intel Xeon).", "HSE06 single point, 4 runs (163 atoms): 363 to 443 s each on 16 vCPUs (AMD EPYC)."]}